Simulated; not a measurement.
{"formula": "RbPdH2F8", "space_group": "P-1", "property": "a calculation that gave no result", "of": {"calculation": "magnetocrystalline anisotropy", "settings": {"functional": "r2SCAN", "self-consistent": false}}, "method": {"name": "magnetocrystalline anisotropy, for the crystal as relaxed in r²SCAN", "program": "dft"}, "notes": ["The remaining notes are on the crystal's structure and ground state.", "r²SCAN can choose the wrong magnetic order, or give one to a crystal that really has none."], "caution": "The crystal's structure or ground state is in some doubt; see the notes after the results.", "structure": {"cell": {"a": 4.836, "b": 5.056, "c": 7.913, "alpha": 94.02, "beta": 99.7, "gamma": 112.72}, "sites": [["Rb", "1a", 0, 0, 0], ["Pd", "1b", 0, 0, 0.5], ["H", "2i", 0.3038, 0.5219, 0.7956], ["F", "2i", 0.228, 0.2381, 0.3591], ["F", "2i", 0.2166, 0.7683, 0.4876], ["F", "2i", 0.2849, 0.2309, 0.7066], ["F", "2i", 0.3264, 0.6668, 0.8877]], "relaxed_in": "r²SCAN", "starting_structure": "a calculated one from the Alexandria database"}, "ground_state": {"method": "r²SCAN", "program": "dft", "energy_above_hull_meV_per_atom": 31, "magnetic_order": "ferromagnetic", "kind_of_order_is_decided_in_this_method": false}, "notes_on_the_results": {"notes": ["The anisotropy is not settled, since spin–orbit coupling cants the spins or mixes the levels too strongly for second variation to hold. Second variation gives K = 0.058 MJ/m³, which isn't given as a value. Spin–orbit coupling is added to the collinear state by second variation. In r²SCAN the spin moments within atomic spheres are Pd 0.37, F1 0.10, F2 0.16 μB. The net spin moment gives μ₀M = 0.07 T. Without spin–orbit coupling, and on a rough k-mesh, the gap is about 0.3 eV. The finest k-mesh has 720 points, with 103 empty bands and a smearing of 0.05 eV.", "The remaining notes are on the crystal's structure and ground state.", "The magnetic order is undecided, since the lowest states are too close to rank with confidence.", "Without a U, the gap in r²SCAN of a compound with moments on an open d shell can be several times too narrow."]}, "run_times": {"this_calculation": ["r²SCAN single point with force-theorem magnetic anisotropy, 2 runs (12 atoms, 90 k-points, spin-polarised): 44 s and 2.5 min (720-point k-mesh for the non-self-consistent bands) on 16 vCPUs (Intel Xeon).", "pymatgen, Ewald sums of magnetic dipoles: 2 s on 4 vCPUs (Intel Xeon).", "Together these used 52 vCPU-minutes."]}}